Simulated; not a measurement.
{"formula": "Ba2LaSbO6", "space_group": "Pn-3", "property": "refractive index and optical absorption", "method": {"name": "r²SCAN by independent particles, moved to HSE06's gap, without excitons, local fields, phonons or spin–orbit coupling", "program": "dft", "known_error": "In our tests on 54 crystals with direct gaps over 1.2 eV, it missed the refractive index measured below the gap by 3% on average, while Abbe numbers were about a quarter too high, and absorption near the edge was often only half the measured."}, "notes": ["If p, d or f levels of Sb form a band edge, spin–orbit coupling mixes them, which can brighten a weak or forbidden transition, though not one that parity forbids. r²SCAN misplaces the f levels of La, so the transitions from or to them are unreliable.", "The remaining notes are on the crystal's structure and ground state.", "The gap in r²SCAN is typically 20 to 30% too narrow, by our tests."], "caution": "The crystal's structure or ground state is in some doubt; see the notes after the results.", "structure": {"origin_choice": 2, "cell": {"a": 8.659}, "sites": [["Ba", "2a", 0.25, 0.25, 0.25], ["Ba", "6d", 0.25, 0.75, 0.75], ["La", "4b", 0, 0, 0], ["Sb", "4c", 0.5, 0.5, 0.5], ["O", "24h", 0.0165, 0.518, 0.7709]], "relaxed_in": "r²SCAN", "starting_structure": "a calculated one from the Materials Project"}, "values": {"refractive_index_at_long_wavelengths": 1.94, "electronic_permittivity": 3.78, "refractive_index_at_589_nm": 1.98, "abbe_number": 42, "onset_of_direct_absorption_at_1_per_μm_eV": 6.23, "onset_above_band_gap_eV": 0.42, "onset_of_direct_absorption_at_10_per_μm_eV": 6.54, "direct_absorption_at_589_nm_per_μm": 0, "efficiency_of_an_ideal_solar_cell_0.5_μm_thick_by_direct_absorption_percent": 0.0}, "ground_state": {"method": "r²SCAN", "program": "dft", "energy_above_hull_meV_per_atom": 7, "magnetic_order": "none"}, "notes_on_the_results": {"notes": ["Every transition is moved up by 0.89 eV, which makes the least direct gap 5.81 eV, as in HSE06. That is also its band gap.", "The transition across r²SCAN's least direct gap, at Γ, is forbidden or nearly so: its Kane energy 2|p|²/m is under 0.01 eV. The first transition at that point whose mean Kane energy is 1 eV or more lies 0.60 eV higher.", "Direct absorption that is under 1 per μm, but can still matter in a thick piece, begins at the least direct gap of 5.81 eV.", "Up to 13 eV, the mean ε₂, smoothed by 0.1 eV, has a peak of 6.4 at 7.8 eV.", "The onsets share the error of HSE06's gap. In our tests on crystals other than halides to which it gave 4 to 6 eV, HSE06 missed 14 measured band gaps by 0.4 eV on average, nearly always too narrow, and 28 edges of absorption by as much, either way.", "The remaining notes are on the crystal's structure and ground state.", "The crystal lies 7 meV per atom above another structure of this formula, one from the Materials Project in space group R-3."]}, "run_times": {"this_property": ["HSE06 single point with band energies (40 atoms, 3×3×3 k-mesh, bands at 3 k-points): 21 s on 32 vCPUs (AMD EPYC).", "r²SCAN single point with independent-particle optics (40 atoms, 32 k-points, 384 bands, k·p interpolation between the k-points): 4.0 min on 4 vCPUs (Intel Xeon).", "r²SCAN single point with independent-particle optics (40 atoms, 32 k-points, 1 k-point for the optics, 169 empty bands): 84 s on 4 vCPUs (Intel Xeon).", "Together these used 33 vCPU-minutes."]}}